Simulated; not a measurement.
{"formula": "SrBi6O4(PO4)4", "space_group": "P-1", "property": "point defect", "of": {"defect": "O vacancy", "site": ["O", "2i", 0.3226, 0.9057, 0.9011]}, "method": {"name": "r²SCAN supercell at one k-point, searched from several starting structures in PBEsol, corrected for its size, and set against HSE06's band edges", "program": "VASP 6.6.1, with our DFT code for the band edges and the permittivity, and pydefect 0.10.1 for the correction", "known_error": "Seven anion vacancies' levels were 0.6 eV from measured ones on average; formation energies were 0.5 eV off for Schottky and Frenkel pairs, nearly all in halides, and a like calculation of neutral oxygen vacancies was 0.8 eV off."}, "notes": ["In such a compound of Bi, HSE06's gap may be too wide as well as too narrow, and the levels' depths err with it. The edges' error also passes into the formation energies of charged states, and of those with a shallow or localised carrier.", "The remaining notes are on the crystal's structure and ground state.", "With spin–orbit coupling a gap in r²SCAN is usually too narrow, so it needn't be nearer the real one than the gap without."], "caution": "Some of these results are doubtful; see the notes after them.", "structure": {"cell": {"a": 6.979, "b": 7.625, "c": 9.215, "alpha": 107.25, "beta": 93.22, "gamma": 112.18}, "sites": [["Sr", "1a", 0, 0, 0], ["Bi", "2i", 0.1941, 0.6954, 0.6731], ["Bi", "2i", 0.3322, 0.1262, 0.5102], ["Bi", "2i", 0.4352, 0.7892, 0.0837], ["P", "2i", 0.0475, 0.2684, 0.7581], ["P", "2i", 0.3456, 0.3982, 0.2576], ["O", "2i", 0.0477, 0.7891, 0.4142], ["O", "2i", 0.1228, 0.8269, 0.1556], ["O", "2i", 0.1288, 0.261, 0.2782], ["O", "2i", 0.1493, 0.5005, 0.8333], ["O", "2i", 0.2123, 0.1779, 0.76], ["O", "2i", 0.3226, 0.9057, 0.9011], ["O", "2i", 0.353, 0.3261, 0.0844], ["O", "2i", 0.3737, 0.6196, 0.314], ["O", "2i", 0.4449, 0.9702, 0.6343], ["O", "2i", 0.4805, 0.6218, 0.6457]], "relaxed_in": "r²SCAN", "starting_structure": "a measured one from the Crystallography Open Database"}, "values": {"host_band_gap_eV": 4.93, "stable_charges": [2, 0], "further_charges_may_be_stable": true, "transition_levels": [{"charges": "+2/0", "above_valence_band_eV": 2.65, "below_conduction_band_eV": 2.28}], "formation_energy_with_fermi_level_at_valence_band_top_eV": {"+2": -3.87, "+1": -1.13, "0": 1.44}, "formation_energy_with_fermi_level_in_mid_gap_eV": 1.06, "growth_for_these_energies": {"favours_the_defect": "most", "chemical_potentials_from_elements_at_0_K_eV": {"O": -2.43}, "in_equilibrium_with": ["elemental Bi", "solid BiPO₄ from the Materials Project", "solid Sr₃(PO₄)₂ from the Materials Project"]}, "opposite_growth": {"chemical_potentials_from_elements_at_0_K_eV": {"O": -1.1}, "in_equilibrium_with": ["O₂ gas at 1000 K and 1 bar"], "adds_to_formation_energy_eV": 1.33}, "capture_of_a_carrier": {"charge_before": 0, "captures": "hole", "zero_phonon_line_eV": 2.56, "relaxation_energy_eV": 1.08, "mean_phonon_energy_meV": 43, "huang_rhys_factor": null, "classical_barrier_to_nonradiative_capture_eV": 0.51, "emission_peak_if_radiative_eV": 1.49, "emission_width_at_300_K_eV": 0.61}}, "ground_state": {"method": "r²SCAN", "program": "our DFT code", "energy_above_hull_meV_per_atom": 0, "magnetic_order": "none"}, "notes_on_the_results": {"notes": ["Charges from +2 to −2 were calculated, in a supercell of 93 atoms whose images lie 10.1 Å apart. There, at one mean-value k-point, away from Γ, VASP relaxed 13 defect structures with PBEsol, and then, with r²SCAN, the best at each charge that the defect held. A relaxation stops, often at its first step in the second functional, once it is predicted to gain under 4 meV more in the first or 8 meV in the second, and that gain is counted. One that runs out of steps may have up to 50 meV left. The size correction (after Kumagai and Oba) uses a static permittivity of 17 to 58 by axis. Of three sites it is on the one that is lowest at a charge of +2, by 0.92 and 1.73 eV in PBEsol. Its other charges were started only there, and on another site its levels may differ. Of the ten sites that O has, only three were calculated.", "Aligned by the mean electrostatic potential, HSE06's valence-band top lies 0.61 eV below r²SCAN's, and its conduction-band bottom 0.21 eV above r²SCAN's, whose gap is 4.11 eV with the supercell's settings. These values leave out spin–orbit coupling, which narrows the ground state's gap by 0.55 eV. Unless it is said below, a deep level stays put while those edges move, so its depth changes by that edge's shift.", "The level (+2/0) takes more than one electron at once, but there the charge +1 lies 0.09 eV higher, so near that a negative U isn't shown.", "At a charge of +2, its 3 nearest Bi (at first 2.12 to 2.35 Å away) move about 0.45 Å outwards. At a charge of 0, its 3 nearest Bi (at first 2.12 to 2.35 Å away) move by up to 0.3 Å outwards and 0.3 Å inwards. At a charge of −2, its 3 nearest Bi (at first 2.12 to 2.35 Å away) move by up to 0.1 Å outwards and 0.3 Å inwards.", "At a charge of 0 the defect can capture a hole from the valence-band top, which frees 2.56 eV. The atoms then move, by 8.9 amu^½ Å in mass-weighted distance, and give 1.08 eV to phonons, so the emission peaks at 1.49 eV. Of that relaxation, 0.36 eV is the correction for the cell's size, mostly for the ions' polarisation beyond it. The motion and its forces are only those within the cell. By the forces that set off that motion, the phonons' mean energy is 43 meV, and so the Huang–Rhys factor is 25. That makes the band 0.51 eV wide at half its height in the cold, and 0.61 eV at 300 K. The two states' parabolas cross 0.51 eV up, which is the classical barrier to capture without light. Any error in HSE06's gap passes into these energies. This capture is at the level (+1/0), 2.56 eV above the valence-band top and 2.37 eV below the conduction-band bottom. That isn't among the levels above, since the state at a charge of +1 misses being stable by 0.09 eV where it comes nearest. In that state, with one unpaired electron and 71% of the atoms' spin on one Bi, its 3 nearest Bi (at first 2.12 to 2.35 Å away) move by up to 0.4 Å outwards and 0.1 Å inwards. Stiff modes rule the phonons' mean energy, and far softer ones the atoms' motion, so that Huang–Rhys factor can't be trusted. The hole is taken from its band's edge, though by this method it first traps itself in this crystal, by 0.52 eV, which would lower the zero-phonon line by as much. In our tests in GaN, this method's emission peaks were 0.15 to 0.9 eV too low.", "At a charge of −2, but for the move of the conduction-band bottom to HSE06's, electrons are bound hardly more deeply than in the perfect crystal, if at all, and may lie on the host. So that charge isn't counted. Whether a charge more negative than 0 is stable isn't known, since that turns on an energy that this method can't give.", "These numbers aren't settled, and are only for information. With the Fermi level at the valence-band top, the formation energy came out at 5.79 eV at a charge of −1 and 10.00 eV at −2. Counted from the valence-band top, the runs put the level (0/−2) at 4.28 eV.", "O₂ is taken as no richer than at 1000 K and 1 bar, and all else is at 0 K. With the Fermi level less than 1.94 eV above the valence-band top its energy is below zero, so it would form until it had pushed the Fermi level back.", "The remaining notes are on the crystal's structure and ground state.", "Without spin–orbit coupling, a wide gap in r²SCAN of an oxide of Bi is typically within about 10% of the measured edge of absorption."]}, "run_times": {"this_property": ["Our DFT code, r²SCAN single point (31 atoms, 24 k-points): 7 s on 16 vCPUs (AMD EPYC).", "Our DFT code, HSE06 single point with band energies (31 atoms, 18 k-points, bands at 4 k-points): 3.6 min on 16 vCPUs (AMD EPYC).", "Our DFT code, r²SCAN single point with band energies (31 atoms, 60 k-points, bands at 4 k-points): 19 s on 16 vCPUs (AMD EPYC).", "Our DFT code, r²SCAN DFPT Γ-point phonons, permittivity and Born charges with their ground state (31 atoms, 24 k-points, further k-points of its own for the field's response): 2.0 min on 16 vCPUs (AMD EPYC).", "pydefect, finite-size charge corrections, 17 runs: 2 to 5 s each on 4 vCPUs (AMD EPYC), summing to 55 s.", "Its runs, timed or not, include those on the perfect crystal, and any on an element, but not those behind its hull of competing phases."]}}